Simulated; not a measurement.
{"formula": "BaCuTe2O7", "space_group": "Ama2", "property": "surface energy and band edges", "of": {"face": "(0 1 1)", "terminations": ["Te, with Cu at 0.34 Å beneath it as cut", "Ba, with Te at 0.17 Å beneath it as cut"]}, "method": {"name": "r²SCAN on a slab, with HSE06 for the band edges that are marked so", "program": "dft"}, "notes": ["The cut breaks 8.5 Ba–O (2.81 to 2.85 Å), 4.2 Cu–O (1.96 Å) and 4.2 Te–O (2.08 to 2.12 Å) bonds per nm², for the two new faces together.", "The slab's two sides differ, so its energy and stress are their means, and any pair of numbers is in the order of the terminations.", "The slab is bare and stoichiometric. A learned potential (PET-OMat) chose its cut and starting positions, from which r²SCAN relaxed it, with its middle held.", "The values leave out spin–orbit coupling.", "The remaining notes are on the crystal's structure and ground state.", "r²SCAN can choose the wrong magnetic order, or give one to a crystal that really has none."], "caution": "Some of these results are doubtful; see the notes after them.", "structure": {"cell": {"a": 5.492, "b": 15.6, "c": 7.226}, "sites": [["Ba", "4b", 0.25, 0.2094, 0], ["Cu", "4b", 0.25, 0.1317, 0.4908], ["Te", "4b", 0.25, 0.4224, 0.7407], ["Te", "4b", 0.25, 0.4289, 0.2448], ["O", "4a", 0, 0, 0.1331], ["O", "4b", 0.25, 0.3665, 0.4991], ["O", "4b", 0.25, 0.4811, 0.9738], ["O", "8c", 0.0023, 0.3435, 0.8109], ["O", "8c", 0.0073, 0.1449, 0.6879]], "relaxed_in": "r²SCAN", "starting_structure": "a measured one from the Crystallography Open Database", "slab": {"atoms": 132, "thickness_A": 19.7, "surface_cell": {"a": 8.6, "b": 10.98, "gamma": 90.0}}}, "values": {"mean_surface_energy_J_per_m2": null, "ionisation_energy_eV": null, "electron_affinity_eV": null}, "ground_state": {"method": "r²SCAN", "program": "dft", "energy_above_hull_meV_per_atom": 0, "magnetic_order": "antiferromagnetic"}, "notes_on_the_results": {"notes": ["The slab, or the cell that it's set against, may not have kept the crystal's state of spins and orbitals, since the slab has under a quarter of that cell's gap. So its figures are unreliable, and none is given as a value.", "The remaining notes are on the crystal's structure and ground state.", "Without a U, the gap in r²SCAN of a compound with moments on an open d shell can be several times too narrow."], "on_the_method": {"known_error": "None applies, since it gives no value."}}, "run_times": {"this_property": ["The learned potential PET-OMat, first guess at the structure, which DFT may not use (44 atoms): 9 s on 4 vCPUs (AMD EPYC).", "The learned potential PET-OMat, screening and relaxations of candidate slabs, 5 runs: from 8 s (at most 96 atoms) to 11 min (at most 200 atoms, 7 faces) on 16 vCPUs (AMD EPYC), summing to 23 min.", "r²SCAN relaxation in a fixed cell, 10 runs (spin-polarised, cell with vacuum): from 1.9 min (88 atoms, 6 k-points, 6 steps) to 50 min (132 atoms, 10 k-points, 11 steps) on 16 vCPUs (Intel Xeon), summing to 2.3 h.", "r²SCAN relaxation in a fixed cell, 2 runs (220 atoms, 10 k-points, spin-polarised, cell with vacuum, 8 steps): 26 to 35 min each on 32 vCPUs (Intel Xeon).", "r²SCAN single point, 16 runs (spin-polarised): from 26 s (44 atoms, 24 k-points) to 12 min (44 atoms, 360 k-points) on 16 vCPUs (Intel Xeon), summing to 55 min.", "r²SCAN single point, 6 runs (spin-polarised, cell with vacuum): from 8.9 min (132 atoms, 35 k-points) to 35 min (220 atoms, 24 k-points) on 32 vCPUs (Intel Xeon), summing to 2.0 h.", "r²SCAN single point with band energies, 4 runs (spin-polarised): from 28 s (44 atoms, 18 k-points, bands at 1 k-point) to 36 min (132 atoms, 12 k-points, bands at 17 k-points, cell with vacuum) on 16 vCPUs (Intel Xeon), summing to 58 min.", "r²SCAN single point with band energies, 2 runs (220 atoms, 24 k-points, bands at 11 k-points, spin-polarised, cell with vacuum): 27 to 30 min each on 32 vCPUs (Intel Xeon).", "HSE06 single point with band energies (44 atoms, 18 k-points, bands at 3 k-points, spin-polarised): 2.6 min on 32 vCPUs (AMD EPYC).", "HSE06 single point, 3 runs (88 atoms, 4 k-points, spin-polarised, cell with vacuum): 7.2 to 8.0 min each on 16 vCPUs (Intel Xeon), summing to 23 min.", "Together these used 207 vCPU-hours.", "These runs were for 6 cuts of its faces together."]}}